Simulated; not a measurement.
{"formula": "GaP3O9", "space_group": "P2_1/c", "property": "relaxed structure and formation energy", "method": {"name": "r²SCAN", "program": "dft", "known_error": "On oxides and halides in our tests, it missed measured formation enthalpies by 0.07 eV per atom and volumes by 1% on average. Its competing phases and elements may have used any of our builds. Put on one zero, their energies agreed within 0.13 meV per atom in nine of ten, but about one magnetic run in fifty ended in another state."}, "notes": ["A learned potential took the relaxation's first steps, and DFT finished it. No distortion of lower symmetry was looked for, except any that an order of spins or orbitals brings, so the crystal may be unstable against one.", "The hull is built from a list of measured and predicted phases of these elements, in the same method. Most of those were relaxed by a learned potential and then loosely by DFT, which in a few left the potential's cell as it was.", "A label such as P1 counts that element's sites, in the structure's order.", "The formation energy is relative to α-Ga, black P (measured enthalpies usually start from red P or else from white P, which lies higher) and O₂ molecules.", "The gap in r²SCAN is typically 20 to 30% too narrow, by our tests."], "values": {"formation_energy_eV_per_atom": -2.289, "energy_above_hull_meV_per_atom": 0, "cohesive_energy_eV_per_atom": 5.26, "band_gap_eV": 6.23, "gap_is_direct": true, "least_direct_gap_eV": 6.23, "density_g_per_cm3": 2.7, "volume_Å3_per_atom": 14.53, "magnetic_order": "none", "dimensions_of_bonding": 3, "is_polar": false, "nearest_neighbours_Å": {"P–O": 1.48, "Ga–O": 1.93}, "neighbours": {"Ga": "6 O at 1.93 to 1.98 Å [GaO₆ octahedron]", "P1, P2 and P3": "4 O at 1.48 to 1.60 Å", "O1, O2, O4, O5, O6 and O8": "1 P at 1.48 to 1.49 Å and 1 Ga at 1.93 to 1.98 Å (P–O–Ga 132 to 147°)", "O3, O7 and O9": "2 P at 1.59 to 1.60 Å (131 to 139° apart)"}, "lowest_mixture_of_other_formulas": [{"formula": "P2O5", "space_group": "Pnma", "share_of_atoms": 0.538, "formation_energy_eV_per_atom": -2.118, "structure_is_from": "the Materials Project"}, {"formula": "GaPO4", "space_group": "P3_121", "share_of_atoms": 0.462, "formation_energy_eV_per_atom": -2.312, "structure_is_from": "the Materials Project"}], "energy_above_that_mixture_meV_per_atom": -82}, "structure": {"cell": {"a": 6.204, "b": 15.243, "c": 8.303, "beta": 105.77}, "sites": [["Ga", "4e", 0.1179, 0.1377, 0.3779], ["P", "4e", 0.149, 0.0444, 0.7208], ["P", "4e", 0.2043, 0.1615, 0.0171], ["P", "4e", 0.413, 0.613, 0.207], ["O", "4e", 0.055, 0.0111, 0.34], ["O", "4e", 0.0635, 0.1535, 0.1356], ["O", "4e", 0.1609, 0.0748, 0.9057], ["O", "4e", 0.1745, 0.1221, 0.6188], ["O", "4e", 0.1801, 0.2385, 0.9052], ["O", "4e", 0.1967, 0.6599, 0.1425], ["O", "4e", 0.3702, 0.5142, 0.2545], ["O", "4e", 0.432, 0.1123, 0.4016], ["O", "4e", 0.4641, 0.1531, 0.1141]], "relaxed_in": "r²SCAN", "before_relaxation": {"source": "a calculated one from the Materials Cloud three-dimensional crystals database, as copied in the data set Massive Atomic Diversity", "space_group": "P2_1/c", "cell": {"a": 6.219, "b": 15.28, "c": 8.323, "beta": 105.75}, "sites": [["Ga", "4e", 0.1171, 0.138, 0.3779], ["P", "4e", 0.1483, 0.0443, 0.7197], ["P", "4e", 0.2031, 0.1611, 0.0168], ["P", "4e", 0.4134, 0.6134, 0.2064], ["O", "4e", 0.0572, 0.0113, 0.342], ["O", "4e", 0.0608, 0.1532, 0.1356], ["O", "4e", 0.1598, 0.0737, 0.906], ["O", "4e", 0.1741, 0.1233, 0.6192], ["O", "4e", 0.1783, 0.2381, 0.9028], ["O", "4e", 0.1965, 0.661, 0.1416], ["O", "4e", 0.3713, 0.514, 0.2532], ["O", "4e", 0.4315, 0.113, 0.4035], ["O", "4e", 0.4644, 0.1534, 0.1135]]}}, "notes_on_the_results": {"notes": ["Its formula gives only the ratio of its atoms. Judged by their distances, some form P6O18 groups.", "Through its 6 O, Ga shares corners with 6 P. Through its 4 O, each P shares corners with 2 Ga and 2 P (P–O–P 131 to 139°).", "Another structure of this formula, one from the Materials Project in space group Cc, lies 3 meV per atom above the crystal, which counts as a tie, and its volume is about 19% smaller.", "No moments survive from a start with parallel spins.", "The band gap is direct, at Γ. The valence bands are as high at a point near k = (0.17, 0, 0.13), to within 0.01 eV. Here k is in the reciprocal axes of the conventional cell."]}, "run_times": {"relaxation_and_ground_state": ["The learned potential PET-MAD, first guess at the structure, which DFT may not use (52 atoms): 28 s on 4 vCPUs (AMD EPYC).", "r²SCAN single point, 2 runs (52 atoms): 13 s (12 k-points, spin-polarised) and 21 s (60 k-points) on 16 vCPUs (AMD EPYC).", "r²SCAN relaxation (52 atoms, 12 k-points, 5 steps): 13 s on 16 vCPUs (AMD EPYC).", "r²SCAN single point with band energies, 2 runs (52 atoms, 12 k-points): 11 s (bands at 8 k-points) and 50 s (bands at 80 k-points) on 16 vCPUs (AMD EPYC).", "Together these used 31 vCPU-minutes."]}}